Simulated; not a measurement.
{"material": "Al(111) on NiGe(111) (MnP structure)", "family": "metal films on ceramics with which they would react", "design": {"metal": "Al(111)", "substrate": "NiGe(111)"}, "interface": "Al(111) on NiGe(111) (MnP structure)", "metal_structure": "fcc", "model": "A clean film on a clean face, at 0 K. It is strained to a common cell with at least six of its atoms to a layer, and never to a smaller one or a multiple of that, even where the two lattices match, so it usually meets the face at many different sites. The work of adhesion is the work to part them, or twice the metal's surface energy if that is less. The contact angle follows from it by the Young–Dupré equation.", "method": "r²SCAN+rVV10 with PAW at 450 eV, in the DFT code. The learned potential PET-MAD searched for the face's reconstruction and the film's placing, and DFT relaxed the lowest that it found, with the ceramic's lower half held and the film's outer layers rigid. There is no dipole correction. The metal's surface energy is for the film's own strain, by r²SCAN+rVV10, with its own PAW datasets and a smooth cutoff centred on 300 eV. The crystal was strained in the plane as the film is, and its planes' spacing was relaxed. A slab of eight such planes, with one cell in the plane and so no room to reconstruct, was relaxed along its normal, and counted from that crystal. Left free, its planes had moved sideways by under 0.5 Å. With no strain that method gives 1.06 J/m², against 1.03 at 450 eV in the DFT code. Each material's crystal, the ceramic's surface energy and an insulator's band edges were calculated once beforehand, and aren't among this design's timed runs. The crystals and edges are from the DFT code, and a surface energy whose method isn't given above is from the DFT code.", "check_against_measurements": {"summary": "This method failed its check. On 45 pairs that would react, changes in the work of adhesion were 1.3 J/m² from those of liquid drops, mostly read at second hand, where 0.45 was allowed and predicting none gives 0.94. Under half of the large changes had the right sign. The drops' works were divided by 0.78, for temperature. A real drop lies on the products of its reaction, while this film lies on the unreacted crystal. The angle was not scored, and the height and any barrier are unchecked.", "properties": {}}, "caution": "Some of these results are doubtful; see the notes after them.", "work_of_adhesion_J_per_m2": 2.0, "work_to_part_J_per_m2": 2.0, "work_to_part_before_sides_relax_J_per_m2": 2.46, "work_to_part_by_PET_MAD_J_per_m2": 1.71, "given_back_as_sides_relax_J_per_m2": {"film": 0.06, "ceramic": 0.4}, "contact_angle_degrees": 40, "metal_surface_energy_J_per_m2": 1.13, "ceramic_surface_energy_mean_of_both_faces_J_per_m2": 1.65, "first_layer_above_highest_ceramic_atom_angstrom": 1.89, "first_layer_to_nearest_ceramic_atom": {"Al–Ge": {"least_angstrom": 2.48, "mean_angstrom": 2.67, "film_atoms": 11, "film_atoms_near_the_least": 10, "near_means_within_angstrom": 0.35}, "Al–Ni": {"least_angstrom": 2.4, "mean_angstrom": 2.81, "film_atoms": 11, "film_atoms_near_the_least": 8, "near_means_within_angstrom": 0.35}}, "in_the_top_angstrom_of_a_cell_of_the_bare_face": "3 Ge", "area_angstrom2": 81.6, "film_principal_strains": [0.0522, 0.023], "angle_as_laid_between_film_shortest_in_plane_bond_and_face_shortest_repeat_degrees": 24.0, "k_mesh": [3, 3, 1], "crystals": ["NiGe is indexed in Pnma, with a = 5.301 Å, b = 3.433 Å, c = 5.782 Å, as DFT relaxed it. It started from the Crystallography Open Database's entry 9008935, which PET-MAD relaxed first."], "structure_relaxed_by_PET_MAD": {"cell_angstrom": [[4.449, 6.46, 0.0], [-8.182, 6.46, 0.0], [0.0, 0.0, 28.687]], "elements": ["Ge", "Ge", "Ni", "Ni", "Ge", "Ge", "Ge", "Ge", "Ni", "Ni", "Ge", "Ge", "Ni", "Ni", "Ni", "Ni", "Ge", "Ge", "Ni", "Ni", "Ge", "Ge", "Ge", "Ge", "Ni", "Ni", "Ge", "Ge", "Ni", "Ni", "Ni", "Ni", "Ge", "Ge", "Ni", "Ni", "Ge", "Ge", "Ge", "Ge", "Ni", "Ni", "Ge", "Ge", "Ni", "Ni", "Ni", "Ni", "Ge", "Ge", "Ni", "Ni", "Ge", "Ge", "Ge", "Ge", "Ni", "Ni", "Ge", "Ge", "Ni", "Ni", "Ni", "Ni", "Al", "Al", "Al", "Al", "Al", "Al", "Al", "Al", "Al", "Al", "Al", "Al", "Al", "Al", "Al", "Al", "Al", "Al", "Al", "Al", "Al", "Al", "Al", "Al", "Al", "Al", "Al", "Al", "Al", "Al", "Al", "Al", "Al", "Al", "Al", "Al", "Al", "Al", "Al", "Al", "Al", "Al", "Al", "Al"], "positions_angstrom": [[0.499, 2.986, 5.5], [-1.367, 9.446, 5.5], [-1.172, 4.635, 5.874], [-3.039, 11.095, 5.874], [0.329, 6.414, 5.765], [-5.986, 6.414, 5.765], [2.953, 5.435, 5.924], [-3.363, 5.435, 5.924], [-0.063, 0.759, 6.163], [-1.93, 7.219, 6.163], [-3.851, 8.741, 6.201], [-1.985, 2.28, 6.201], [-6.076, 8.438, 6.999], [0.239, 8.438, 6.999], [1.155, 4.58, 7.229], [-5.161, 4.58, 7.229], [-1.139, 4.244, 8.124], [-3.005, 10.704, 8.124], [3.351, 5.814, 8.326], [-2.964, 5.814, 8.326], [0.335, 1.18, 8.425], [-1.531, 7.64, 8.425], [-5.253, 6.604, 8.519], [1.062, 6.604, 8.519], [-3.834, 8.442, 8.674], [-1.968, 1.981, 8.674], [-5.641, 9.999, 8.74], [-3.775, 3.539, 8.74], [0.274, 3.192, 9.642], [-1.592, 9.653, 9.642], [-0.708, 5.805, 9.914], [-7.023, 5.805, 9.914], [3.356, 5.457, 10.655], [-2.925, 5.481, 10.684], [-4.802, 6.9, 10.77], [1.516, 6.889, 10.804], [-3.4, 8.785, 10.952], [-1.55, 2.34, 10.975], [-6.93, 7.784, 11.436], [-0.607, 7.841, 11.322], [-5.689, 9.711, 11.088], [-3.82, 3.313, 11.086], [0.454, 4.608, 11.566], [-5.808, 4.68, 11.566], [-3.578, 10.759, 12.244], [-1.761, 4.262, 12.365], [-2.456, 7.105, 12.402], [-0.69, 0.62, 12.39], [-5.081, 6.638, 14.522], [0.965, 6.544, 14.362], [-7.305, 7.777, 14.478], [-0.889, 8.05, 14.513], [-5.824, 9.784, 14.098], [-3.985, 3.503, 14.1], [-1.129, 2.407, 13.938], [-2.92, 8.971, 13.79], [0.159, 4.279, 14.302], [-1.773, 10.939, 14.154], [-1.82, 5.733, 14.24], [-3.922, 12.086, 14.196], [2.198, 5.276, 12.864], [-4.069, 5.402, 12.872], [-4.86, 8.156, 12.865], [-3.068, 1.768, 12.893], [0.966, 8.524, 16.332], [0.732, 11.495, 16.343], [-2.219, 12.449, 16.358], [3.514, 7.347, 16.325], [2.986, 13.29, 16.56], [0.386, 14.42, 16.514], [-2.33, 15.521, 16.469], [3.272, 10.302, 16.371], [-1.755, 9.645, 16.311], [-0.024, 17.187, 16.392], [5.61, 11.875, 16.578], [1.871, 7.165, 18.643], [1.605, 10.107, 18.621], [-1.019, 11.252, 18.571], [-3.711, 12.424, 18.616], [3.945, 11.846, 18.678], [1.309, 13.028, 18.677], [-1.33, 14.15, 18.64], [4.202, 8.898, 18.634], [3.731, 14.848, 18.661], [1.101, 15.997, 18.663], [-1.56, 17.085, 18.708], [2.835, 5.761, 20.884], [2.561, 8.698, 20.884], [-0.075, 9.872, 20.884], [-2.711, 11.047, 20.884], [4.923, 10.46, 20.884], [2.287, 11.634, 20.884], [-0.349, 12.809, 20.884], [-2.985, 13.983, 20.884], [4.648, 13.396, 20.884], [2.013, 14.571, 20.884], [-0.623, 15.745, 20.884], [0.895, 8.502, 23.187], [0.621, 11.438, 23.187], [-2.015, 12.613, 23.187], [3.531, 7.327, 23.187], [2.983, 13.2, 23.187], [0.347, 14.375, 23.187], [-2.289, 15.55, 23.187], [3.257, 10.264, 23.187], [-1.741, 9.677, 23.187], [0.072, 17.311, 23.187], [5.618, 12.026, 23.187]]}, "structure_relaxed_by_DFT": {"cell_angstrom": [[4.449, 6.46, 0.0], [-8.182, 6.46, 0.0], [0.0, 0.0, 28.687]], "elements": ["Ge", "Ge", "Ni", "Ni", "Ge", "Ge", "Ge", "Ge", "Ni", "Ni", "Ge", "Ge", "Ni", "Ni", "Ni", "Ni", "Ge", "Ge", "Ni", "Ni", "Ge", "Ge", "Ge", "Ge", "Ni", "Ni", "Ge", "Ge", "Ni", "Ni", "Ni", "Ni", "Ge", "Ge", "Ni", "Ni", "Ge", "Ge", "Ge", "Ge", "Ni", "Ni", "Ge", "Ge", "Ni", "Ni", "Ni", "Ni", "Ge", "Ge", "Ni", "Ni", "Ge", "Ge", "Ge", "Ge", "Ni", "Ni", "Ge", "Ge", "Ni", "Ni", "Ni", "Ni", "Al", "Al", "Al", "Al", "Al", "Al", "Al", "Al", "Al", "Al", "Al", "Al", "Al", "Al", "Al", "Al", "Al", "Al", "Al", "Al", "Al", "Al", "Al", "Al", "Al", "Al", "Al", "Al", "Al", "Al", "Al", "Al", "Al", "Al", "Al", "Al", "Al", "Al", "Al", "Al", "Al", "Al", "Al", "Al"], "positions_angstrom": [[0.499, 2.986, 5.5], [-1.367, 9.446, 5.5], [-1.172, 4.635, 5.874], [-3.039, 11.095, 5.874], [0.329, 6.414, 5.765], [-5.986, 6.414, 5.765], [2.953, 5.435, 5.924], [-3.363, 5.435, 5.924], [-0.063, 0.759, 6.163], [-1.93, 7.219, 6.163], [-3.851, 8.741, 6.201], [-1.985, 2.28, 6.201], [-6.076, 8.438, 6.999], [0.239, 8.438, 6.999], [1.155, 4.58, 7.229], [-5.161, 4.58, 7.229], [-1.139, 4.244, 8.124], [-3.005, 10.704, 8.124], [3.351, 5.814, 8.326], [-2.964, 5.814, 8.326], [0.335, 1.18, 8.425], [-1.531, 7.64, 8.425], [-5.253, 6.604, 8.519], [1.062, 6.604, 8.519], [-3.834, 8.442, 8.674], [-1.968, 1.981, 8.674], [-5.641, 9.999, 8.74], [-3.775, 3.539, 8.74], [0.274, 3.192, 9.642], [-1.592, 9.653, 9.642], [-0.708, 5.805, 9.914], [-7.023, 5.805, 9.914], [3.351, 5.429, 10.636], [-2.917, 5.448, 10.685], [-4.773, 6.884, 10.765], [1.526, 6.873, 10.798], [-3.402, 8.786, 10.947], [-1.542, 2.322, 10.976], [-6.934, 7.787, 11.36], [-0.613, 7.828, 11.302], [-5.696, 9.716, 11.097], [-3.825, 3.298, 11.083], [0.417, 4.594, 11.569], [-5.8, 4.682, 11.549], [-3.565, 10.756, 12.233], [-1.791, 4.215, 12.401], [-2.464, 7.098, 12.388], [-0.652, 0.573, 12.366], [-5.106, 6.638, 14.481], [0.986, 6.527, 14.305], [-7.275, 7.757, 14.475], [-0.868, 8.026, 14.463], [-5.826, 9.781, 14.028], [-3.967, 3.476, 14.038], [-1.092, 2.37, 13.906], [-2.919, 8.963, 13.797], [0.175, 4.269, 14.295], [-1.746, 10.942, 14.116], [-1.784, 5.743, 14.215], [-3.907, 12.063, 14.182], [2.198, 5.262, 12.8], [-4.069, 5.399, 12.854], [-4.856, 8.144, 12.827], [-3.04, 1.748, 12.853], [0.925, 8.504, 16.3], [0.701, 11.486, 16.282], [-2.22, 12.456, 16.329], [3.494, 7.352, 16.284], [2.955, 13.317, 16.516], [0.369, 14.437, 16.458], [-2.349, 15.556, 16.408], [3.239, 10.307, 16.324], [-1.738, 9.657, 16.254], [-0.041, 17.196, 16.357], [5.58, 11.884, 16.522], [1.861, 7.158, 18.606], [1.608, 10.103, 18.588], [-1.006, 11.263, 18.549], [-3.715, 12.427, 18.576], [3.938, 11.877, 18.625], [1.286, 13.027, 18.624], [-1.318, 14.186, 18.605], [4.212, 8.928, 18.591], [3.713, 14.852, 18.632], [1.082, 16.003, 18.617], [-1.577, 17.11, 18.663], [2.838, 5.76, 20.826], [2.564, 8.697, 20.826], [-0.072, 9.872, 20.826], [-2.708, 11.046, 20.826], [4.926, 10.459, 20.826], [2.29, 11.634, 20.826], [-0.346, 12.808, 20.826], [-2.982, 13.983, 20.826], [4.652, 13.395, 20.826], [2.016, 14.57, 20.826], [-0.62, 15.744, 20.826], [0.898, 8.501, 23.129], [0.624, 11.438, 23.129], [-2.012, 12.612, 23.129], [3.534, 7.327, 23.129], [2.986, 13.2, 23.129], [0.35, 14.374, 23.129], [-2.286, 15.549, 23.129], [3.26, 10.263, 23.129], [-1.738, 9.676, 23.129], [0.076, 17.311, 23.129], [5.622, 12.025, 23.129]]}, "notes_on_the_results": {"warnings": ["To fit the cell, the film's area is enlarged by over 5%. The metal's surface energy is that strained film's. The comparison with measurements used unstrained ones, so it doesn't test this one.", "The work to part, the contact angle and any cap on the work of adhesion are the strained film's too. A thick film or a drop would shed the strain, and its values would need a less strained cell.", "By PET-MAD's energies of known phases, these two would react, by 0.30 eV an atom. This is their contact before any new phase has grown."]}, "run_times": ["search of a film's placings with PET-MAD (108 atoms): 105 s on 16 vCPUs (AMD EPYC).", "r²SCAN+rVV10 relaxation of a slab, 5 runs (44 to 108 atoms): 59 to 1,330 s each on 16 vCPUs (AMD EPYC, Intel Xeon).", "r²SCAN+rVV10 relaxation of a metal's crystal and slab, 4 runs (1 to 8 atoms): 9 to 27 s each on 16 vCPUs (AMD EPYC, Intel Xeon)."]}